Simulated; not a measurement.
{"series": "dissociative adsorption, as the face changes (reaction: SiH₃CH₃(g) → SiH₂CH₃* + H*; crystal: 4H-SiC; cover of the other sites: H)", "what_changes": "the face", "about": "These values are gathered from the members' own records, and the series may have further members that aren't given here. A pair of members is compared in the methods that have both. The methods disagree on it if two put it in opposite orders, each by more than any stated margin, and it's otherwise too close to tell if one is within that margin. Signs are counted likewise. A percentage is null where the mean size is within the margin. Agreement between methods doesn't show that they're right.", "quantities": [{"quantity": "the barrier from the lowest earlier minimum on the surface to the saddle, in eV", "methods_and_checks": ["Plane-wave PAW DFT on slabs in the DFT code, with no zero-point terms. A learned potential proposed the structures, r²SCAN+rVV10 converged them, and any other method is a single point on those. This sort of step missed our check against measurements. Against 3 measured activation energies of hydrides' and HCl's sticking on Si(001) and Ge(001), with zero-point terms added and the lowest of our mechanisms for each, r²SCAN+rVV10 was off by 0.33 eV on average (98% of their mean size), and too low in each. On the same structures the error was 0.26 eV (77%) in HSE06-D3(BJ), 0.21 eV (62%) in rev-vdW-DF2, 0.19 eV (57%) in RPBE. An apparent activation energy of sticking is only a rough measure of the saddle's energy from the gas. RPBE has no dispersion term, so can put a state that dispersion binds, as it does a large adsorbed molecule, far too high. The methods' agreement is therefore also counted without it."], "members": [{"member": "(000-1) with bilayer steps, at two neighbouring atoms of a step's edge (bare Si and bare Si)", "note": "Its own record lists a doubt. The program warned of one of its states in rev-vdW-DF2 and RPBE.", "r²SCAN+rVV10": 0.08, "HSE06-D3(BJ)": 0.03, "rev-vdW-DF2": -0.05, "RPBE": 0.18, "ωB97M-V": 0.14}, {"member": "(000-1), at two neighbouring top atoms (bare C and bare C)", "note": "Its own record lists a doubt.", "r²SCAN+rVV10": 0.35, "HSE06-D3(BJ)": 0.33, "rev-vdW-DF2": 0.11, "RPBE": 0.33}, {"member": "(0001) with bilayer steps, at two neighbouring atoms of a step's edge (bare C and bare C)", "note": "No path was found."}, {"member": "(0001), at two neighbouring top atoms (bare Si and bare Si)", "note": "No path was found."}], "agreement": {"margin": 0.03, "all methods but RPBE": {"on_each_member's_sign": {"agree": 1, "disagree": 1}, "on_each_pair's_order": {"agree": 1, "disagree": 0}}, "all methods": {"on_each_member's_sign": {"agree": 1, "disagree": 1}, "on_each_pair's_order": {"agree": 1, "disagree": 0}}, "HSE06-D3(BJ) against r²SCAN+rVV10": {"on_each_member's_sign": {"agree": 1, "disagree": 0, "too_close_to_tell": 1}, "on_each_pair's_order": {"agree": 1, "disagree": 0}, "mean_difference": -0.035, "mean_absolute_difference_as_percent_of_the_mean_size": 16.3, "mean_absolute_difference_in_changes_between_members_as_percent_of_their_mean_size": 11.1}, "rev-vdW-DF2 against r²SCAN+rVV10": {"on_each_member's_sign": {"agree": 1, "disagree": 1}, "on_each_pair's_order": {"agree": 1, "disagree": 0}, "mean_difference": -0.185, "mean_absolute_difference_as_percent_of_the_mean_size": 86.0, "mean_absolute_difference_in_changes_between_members_as_percent_of_their_mean_size": 40.7}, "RPBE against r²SCAN+rVV10": {"on_each_member's_sign": {"agree": 2, "disagree": 0}, "on_each_pair's_order": {"agree": 1, "disagree": 0}, "mean_difference": 0.04, "mean_absolute_difference_as_percent_of_the_mean_size": 27.9, "mean_absolute_difference_in_changes_between_members_as_percent_of_their_mean_size": 44.4}}}, {"quantity": "the largest rise on the whole way from the reactants to the products, any desorption included, in eV", "methods_and_checks": ["Plane-wave PAW DFT on slabs in the DFT code, with no zero-point terms. A learned potential proposed the structures, r²SCAN+rVV10 converged them, and any other method is a single point on those. This sort of step missed our check against measurements. Against 3 measured activation energies of hydrides' and HCl's sticking on Si(001) and Ge(001), with zero-point terms added and the lowest of our mechanisms for each, r²SCAN+rVV10 was off by 0.33 eV on average (98% of their mean size), and too low in each. On the same structures the error was 0.26 eV (77%) in HSE06-D3(BJ), 0.21 eV (62%) in rev-vdW-DF2, 0.19 eV (57%) in RPBE. An apparent activation energy of sticking is only a rough measure of the saddle's energy from the gas. RPBE has no dispersion term, so can put a state that dispersion binds, as it does a large adsorbed molecule, far too high. The methods' agreement is therefore also counted without it."], "members": [{"member": "(000-1) with bilayer steps, at two neighbouring atoms of a step's edge (bare Si and bare Si)", "note": "Its own record lists a doubt. The program warned of one of its states in rev-vdW-DF2 and RPBE.", "r²SCAN+rVV10": 0.08, "HSE06-D3(BJ)": 0.03, "rev-vdW-DF2": 0.0, "RPBE": 0.29, "ωB97M-V": 0.14}, {"member": "(000-1), at two neighbouring top atoms (bare C and bare C)", "note": "Its own record lists a doubt.", "r²SCAN+rVV10": 0.35, "HSE06-D3(BJ)": 0.33, "rev-vdW-DF2": 0.11, "RPBE": 0.48}, {"member": "(0001) with bilayer steps, at two neighbouring atoms of a step's edge (bare C and bare C)", "note": "No path was found."}, {"member": "(0001), at two neighbouring top atoms (bare Si and bare Si)", "note": "No path was found."}], "agreement": {"margin": 0.03, "all methods but RPBE": {"on_each_member's_sign": {"agree": 1, "disagree": 0, "too_close_to_tell": 1}, "on_each_pair's_order": {"agree": 1, "disagree": 0}}, "all methods": {"on_each_member's_sign": {"agree": 1, "disagree": 0, "too_close_to_tell": 1}, "on_each_pair's_order": {"agree": 1, "disagree": 0}}, "HSE06-D3(BJ) against r²SCAN+rVV10": {"on_each_member's_sign": {"agree": 1, "disagree": 0, "too_close_to_tell": 1}, "on_each_pair's_order": {"agree": 1, "disagree": 0}, "mean_difference": -0.035, "mean_absolute_difference_as_percent_of_the_mean_size": 16.3, "mean_absolute_difference_in_changes_between_members_as_percent_of_their_mean_size": 11.1}, "rev-vdW-DF2 against r²SCAN+rVV10": {"on_each_member's_sign": {"agree": 1, "disagree": 0, "too_close_to_tell": 1}, "on_each_pair's_order": {"agree": 1, "disagree": 0}, "mean_difference": -0.16, "mean_absolute_difference_as_percent_of_the_mean_size": 74.4, "mean_absolute_difference_in_changes_between_members_as_percent_of_their_mean_size": 59.3}, "RPBE against r²SCAN+rVV10": {"on_each_member's_sign": {"agree": 2, "disagree": 0}, "on_each_pair's_order": {"agree": 1, "disagree": 0}, "mean_difference": 0.17, "mean_absolute_difference_as_percent_of_the_mean_size": 79.1, "mean_absolute_difference_in_changes_between_members_as_percent_of_their_mean_size": 29.6}}}, {"quantity": "the saddle's energy from the gas, in eV", "methods_and_checks": ["Plane-wave PAW DFT on slabs in the DFT code, with no zero-point terms. A learned potential proposed the structures, r²SCAN+rVV10 converged them, and any other method is a single point on those. This sort of step missed our check against measurements. Against 3 measured activation energies of hydrides' and HCl's sticking on Si(001) and Ge(001), with zero-point terms added and the lowest of our mechanisms for each, r²SCAN+rVV10 was off by 0.33 eV on average (98% of their mean size), and too low in each. On the same structures the error was 0.26 eV (77%) in HSE06-D3(BJ), 0.21 eV (62%) in rev-vdW-DF2, 0.19 eV (57%) in RPBE. An apparent activation energy of sticking is only a rough measure of the saddle's energy from the gas. RPBE has no dispersion term, so can put a state that dispersion binds, as it does a large adsorbed molecule, far too high. The methods' agreement is therefore also counted without it."], "members": [{"member": "(000-1) with bilayer steps, at two neighbouring atoms of a step's edge (bare Si and bare Si)", "note": "Its own record lists a doubt. The program warned of one of its states in RPBE.", "r²SCAN+rVV10": -0.19, "HSE06-D3(BJ)": -0.36, "rev-vdW-DF2": -0.34, "RPBE": 0.29, "ωB97M-V": -0.18}, {"member": "(000-1), at two neighbouring top atoms (bare C and bare C)", "note": "Its own record lists a doubt.", "r²SCAN+rVV10": 0.03, "HSE06-D3(BJ)": -0.13, "rev-vdW-DF2": -0.22, "RPBE": 0.48}, {"member": "(0001) with bilayer steps, at two neighbouring atoms of a step's edge (bare C and bare C)", "note": "No path was found."}, {"member": "(0001), at two neighbouring top atoms (bare Si and bare Si)", "note": "No path was found."}], "agreement": {"margin": 0.03, "all methods but RPBE": {"on_each_member's_sign": {"agree": 1, "disagree": 0, "too_close_to_tell": 1}, "on_each_pair's_order": {"agree": 1, "disagree": 0}}, "all methods": {"on_each_member's_sign": {"agree": 0, "disagree": 2}, "on_each_pair's_order": {"agree": 1, "disagree": 0}}, "HSE06-D3(BJ) against r²SCAN+rVV10": {"on_each_member's_sign": {"agree": 1, "disagree": 0, "too_close_to_tell": 1}, "on_each_pair's_order": {"agree": 1, "disagree": 0}, "mean_difference": -0.165, "mean_absolute_difference_as_percent_of_the_mean_size": 150.0, "mean_absolute_difference_in_changes_between_members_as_percent_of_their_mean_size": 4.5}, "rev-vdW-DF2 against r²SCAN+rVV10": {"on_each_member's_sign": {"agree": 1, "disagree": 0, "too_close_to_tell": 1}, "on_each_pair's_order": {"agree": 1, "disagree": 0}, "mean_difference": -0.2, "mean_absolute_difference_as_percent_of_the_mean_size": 181.8, "mean_absolute_difference_in_changes_between_members_as_percent_of_their_mean_size": 45.5}, "RPBE against r²SCAN+rVV10": {"on_each_member's_sign": {"agree": 0, "disagree": 1, "too_close_to_tell": 1}, "on_each_pair's_order": {"agree": 1, "disagree": 0}, "mean_difference": 0.465, "mean_absolute_difference_as_percent_of_the_mean_size": 422.7, "mean_absolute_difference_in_changes_between_members_as_percent_of_their_mean_size": 13.6}}}, {"quantity": "the adsorption energy, in eV", "methods_and_checks": ["Plane-wave PAW DFT on slabs in the DFT code, with no zero-point terms. A learned potential proposed the structures, r²SCAN+rVV10 converged them, and any other method is a single point on those. This sort of step missed our check against measurements. Against 3 measured activation energies of hydrides' and HCl's sticking on Si(001) and Ge(001), with zero-point terms added and the lowest of our mechanisms for each, r²SCAN+rVV10 was off by 0.33 eV on average (98% of their mean size), and too low in each. On the same structures the error was 0.26 eV (77%) in HSE06-D3(BJ), 0.21 eV (62%) in rev-vdW-DF2, 0.19 eV (57%) in RPBE. An apparent activation energy of sticking is only a rough measure of the saddle's energy from the gas. RPBE has no dispersion term, so can put a state that dispersion binds, as it does a large adsorbed molecule, far too high. The methods' agreement is therefore also counted without it."], "members": [{"member": "(000-1) with bilayer steps, at two neighbouring atoms of a step's edge (bare Si and bare Si)", "note": "Its own record lists a doubt. The program warned of one of its states in rev-vdW-DF2 and RPBE.", "r²SCAN+rVV10": -0.26, "HSE06-D3(BJ)": -0.39, "rev-vdW-DF2": -0.28, "RPBE": 0.11, "ωB97M-V": -0.32}, {"member": "(000-1), at two neighbouring top atoms (bare C and bare C)", "note": "Its own record lists a doubt.", "r²SCAN+rVV10": -0.32, "HSE06-D3(BJ)": -0.46, "rev-vdW-DF2": -0.34, "RPBE": 0.16}, {"member": "(0001) with bilayer steps, at two neighbouring atoms of a step's edge (bare C and bare C)", "r²SCAN+rVV10": -0.27, "HSE06-D3(BJ)": -0.39, "rev-vdW-DF2": -0.29, "RPBE": 0.16, "ωB97M-V": -0.35}], "agreement": {"margin": 0.03, "all methods but RPBE": {"on_each_member's_sign": {"agree": 3, "disagree": 0}, "on_each_pair's_order": {"agree": 2, "disagree": 0, "too_close_to_tell": 1}}, "all methods": {"on_each_member's_sign": {"agree": 0, "disagree": 3}, "on_each_pair's_order": {"agree": 0, "disagree": 1, "too_close_to_tell": 2}}, "HSE06-D3(BJ) against r²SCAN+rVV10": {"on_each_member's_sign": {"agree": 3, "disagree": 0}, "on_each_pair's_order": {"agree": 2, "disagree": 0, "too_close_to_tell": 1}, "mean_difference": -0.13, "mean_absolute_difference_as_percent_of_the_mean_size": 45.9, "mean_absolute_difference_in_changes_between_members_as_percent_of_their_mean_size": 33.3}, "rev-vdW-DF2 against r²SCAN+rVV10": {"on_each_member's_sign": {"agree": 3, "disagree": 0}, "on_each_pair's_order": {"agree": 2, "disagree": 0, "too_close_to_tell": 1}, "mean_difference": -0.02, "mean_absolute_difference_as_percent_of_the_mean_size": 7.1, "mean_absolute_difference_in_changes_between_members_as_percent_of_their_mean_size": 0.0}, "ωB97M-V against r²SCAN+rVV10": {"on_each_member's_sign": {"agree": 2, "disagree": 0}, "on_each_pair's_order": {"agree": 0, "disagree": 0, "too_close_to_tell": 1}, "mean_difference": -0.07, "mean_absolute_difference_as_percent_of_the_mean_size": 26.4, "mean_absolute_difference_in_changes_between_members_as_percent_of_their_mean_size": null}, "RPBE against r²SCAN+rVV10": {"on_each_member's_sign": {"agree": 0, "disagree": 3}, "on_each_pair's_order": {"agree": 0, "disagree": 1, "too_close_to_tell": 2}, "mean_difference": 0.427, "mean_absolute_difference_as_percent_of_the_mean_size": 150.6, "mean_absolute_difference_in_changes_between_members_as_percent_of_their_mean_size": 183.3}}}, {"quantity": "the reaction energy, in eV", "methods_and_checks": ["Plane-wave PAW DFT on slabs in the DFT code, with no zero-point terms. A learned potential proposed the structures, r²SCAN+rVV10 converged them, and any other method is a single point on those. This sort of step missed our check against measurements. Against 3 measured activation energies of hydrides' and HCl's sticking on Si(001) and Ge(001), with zero-point terms added and the lowest of our mechanisms for each, r²SCAN+rVV10 was off by 0.33 eV on average (98% of their mean size), and too low in each. On the same structures the error was 0.26 eV (77%) in HSE06-D3(BJ), 0.21 eV (62%) in rev-vdW-DF2, 0.19 eV (57%) in RPBE. An apparent activation energy of sticking is only a rough measure of the saddle's energy from the gas. RPBE has no dispersion term, so can put a state that dispersion binds, as it does a large adsorbed molecule, far too high. The methods' agreement is therefore also counted without it."], "members": [{"member": "(000-1) with bilayer steps, at two neighbouring atoms of a step's edge (bare Si and bare Si)", "note": "Its own record lists a doubt. The program warned of one of its states in RPBE.", "r²SCAN+rVV10": -2.91, "HSE06-D3(BJ)": -3.28, "rev-vdW-DF2": -2.93, "RPBE": -2.19, "ωB97M-V": -3.39}, {"member": "(000-1), at two neighbouring top atoms (bare C and bare C)", "note": "Its own record lists a doubt.", "r²SCAN+rVV10": -4.28, "HSE06-D3(BJ)": -4.69, "rev-vdW-DF2": -4.34, "RPBE": -3.46}, {"member": "(0001) with bilayer steps, at two neighbouring atoms of a step's edge (bare C and bare C)", "r²SCAN+rVV10": -3.77, "HSE06-D3(BJ)": -4.21, "rev-vdW-DF2": -3.85, "RPBE": -2.93, "ωB97M-V": -4.33}, {"member": "(0001), at two neighbouring top atoms (bare Si and bare Si)", "note": "Its own record lists a doubt.", "r²SCAN+rVV10": -2.95, "HSE06-D3(BJ)": -3.33, "rev-vdW-DF2": -2.97, "RPBE": -2.19, "ωB97M-V": -3.42}], "agreement": {"margin": 0.03, "all methods but RPBE": {"on_each_member's_sign": {"agree": 4, "disagree": 0}, "on_each_pair's_order": {"agree": 5, "disagree": 0, "too_close_to_tell": 1}}, "all methods": {"on_each_member's_sign": {"agree": 4, "disagree": 0}, "on_each_pair's_order": {"agree": 5, "disagree": 0, "too_close_to_tell": 1}}, "HSE06-D3(BJ) against r²SCAN+rVV10": {"on_each_member's_sign": {"agree": 4, "disagree": 0}, "on_each_pair's_order": {"agree": 6, "disagree": 0}, "mean_difference": -0.4, "mean_absolute_difference_as_percent_of_the_mean_size": 11.5, "mean_absolute_difference_in_changes_between_members_as_percent_of_their_mean_size": 4.9}, "rev-vdW-DF2 against r²SCAN+rVV10": {"on_each_member's_sign": {"agree": 4, "disagree": 0}, "on_each_pair's_order": {"agree": 6, "disagree": 0}, "mean_difference": -0.045, "mean_absolute_difference_as_percent_of_the_mean_size": 1.3, "mean_absolute_difference_in_changes_between_members_as_percent_of_their_mean_size": 4.5}, "ωB97M-V against r²SCAN+rVV10": {"on_each_member's_sign": {"agree": 3, "disagree": 0}, "on_each_pair's_order": {"agree": 2, "disagree": 0, "too_close_to_tell": 1}, "mean_difference": -0.503, "mean_absolute_difference_as_percent_of_the_mean_size": 15.7, "mean_absolute_difference_in_changes_between_members_as_percent_of_their_mean_size": 10.5}, "RPBE against r²SCAN+rVV10": {"on_each_member's_sign": {"agree": 4, "disagree": 0}, "on_each_pair's_order": {"agree": 5, "disagree": 0, "too_close_to_tell": 1}, "mean_difference": 0.785, "mean_absolute_difference_as_percent_of_the_mean_size": 22.6, "mean_absolute_difference_in_changes_between_members_as_percent_of_their_mean_size": 8.5}}}]}